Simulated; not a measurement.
{"formula": "BeSe", "space_group": "F-43m", "property": "point defect", "of": {"defect": "Li on Be's site"}, "method": {"name": "r²SCAN supercell at one k-point, searched from several starting structures in PBEsol, corrected for its size, and set against HSE06's band edges", "program": "VASP 6.6.1, with our DFT code for the band edges and the permittivity, and pydefect 0.10.1 for the correction", "known_error": "Twenty-four acceptors' levels were 0.26 eV from measured ones on average, and mostly too deep, and localised holes were up to 0.8 eV too deep; formation energies were 0.5 eV off for Schottky and Frenkel pairs, nearly all in halides, and a like calculation of neutral oxygen vacancies was 0.8 eV off."}, "notes": ["Charges from +1 to −1 were calculated, in a supercell of 54 atoms whose images lie 11.0 Å apart. There, at one mean-value k-point, away from Γ, VASP relaxed six defect structures with PBEsol, and then, with r²SCAN, the best at each charge that the defect held. A relaxation stops, often at its first step in the second functional, once it is predicted to gain under 4 meV more in the first or 8 meV in the second, and that gain is counted. One that runs out of steps may have up to 50 meV left. The size correction (after Kumagai and Oba) uses a static permittivity of 7.5.", "The remaining notes are on the crystal's structure and ground state.", "The gap in r²SCAN is typically 20 to 30% too narrow, by our tests."], "caution": "Some of these results are doubtful; see the notes after them.", "structure": {"cell": {"a": 5.162}, "sites": [["Be", "4a", 0, 0, 0], ["Se", "4c", 0.25, 0.25, 0.25]], "relaxed_in": "r²SCAN", "starting_structure": "a calculated one from the Materials Project"}, "values": {"host_band_gap_eV": 3.49, "stable_charges": [0, -1], "further_charges_may_be_stable": true, "transition_levels": [{"charges": "0/-1", "above_valence_band_eV": 0.75, "below_conduction_band_eV": 2.74}], "formation_energy_with_fermi_level_at_valence_band_top_eV": {"0": 1.14, "-1": 1.89}, "formation_energy_with_fermi_level_in_mid_gap_eV": 0.15, "growth_for_these_energies": {"favours_the_defect": "most", "chemical_potentials_from_elements_at_0_K_eV": {"Li": -2.14, "Be": -1.88}, "in_equilibrium_with": ["elemental Se", "solid Li₂Se from the Materials Project"]}, "unpaired_electrons": {"0": 1, "-1": 0}}, "ground_state": {"method": "r²SCAN", "program": "our DFT code", "energy_above_hull_meV_per_atom": 0, "magnetic_order": "none"}, "notes_on_the_results": {"notes": ["Aligned by the mean electrostatic potential, HSE06's valence-band top lies 0.33 eV below r²SCAN's, and its conduction-band bottom 0.04 eV above r²SCAN's, whose gap is 3.12 eV with the supercell's settings. Unless it is said below, a deep level stays put while those edges move, so its depth changes by that edge's shift.", "At the level (0/−1) the hole is localised on a single Se (one with 3 Be and 1 Li neighbours), though it is at the point of spreading. Its energy is taken from the orbital that it empties, in the distorted cell with that orbital filled, since r²SCAN would spread it out, and moves with the valence-band top from r²SCAN to HSE06. In our tests holes that spread this far over their neighbours came out 0.2 to 0.3 eV too deep in a cell of the usual size. It isn't known whether the defect can turn positive, since no starting structure put a second hole into the first one's distortion.", "At a charge of −1, it has 4 Se at 2.35 Å, where Be had 4 Se at 2.24 Å. At a charge of 0 the defect has the localised hole. 35% of its orbital is on one Se, with 26% in all on two more Se nearby. The first Se's 3 bonds to Be, of 2.18 Å, lengthen by 0.05 Å, and its bond to Li, of 2.34 Å, lengthens by 0.24 Å.", "The following capture's numbers are only for information, and aren't settled, since the carrier is loosely trapped, and in GaN such a one's emission came out 0.8 eV too low. At a charge of 0 the defect can capture an electron from the conduction-band bottom, which frees 2.74 eV. The atoms then move, by 1.3 amu^½ Å in mass-weighted distance, and give 0.39 eV to phonons, so the emission peaks at 2.35 eV. Of that relaxation, 0.10 eV is the correction for the cell's size, mostly for the ions' polarisation beyond it. The motion and its forces are only those within the cell. By the forces that set off that motion, the phonons' mean energy is 56 meV, and so the Huang–Rhys factor is 7.0. That makes the band 0.35 eV wide at half its height in the cold, and 0.39 eV at 300 K. The two states' parabolas cross 3.5 eV up, which is the classical barrier to capture without light. Any error in HSE06's gap passes into these energies.", "With the Fermi level less than 1.60 eV below the conduction-band bottom its energy is below zero, so it would form until it had pushed the Fermi level back.", "Only the nearest neighbours are listed, so longer bonds may be left out. HSE06 often makes so wide a gap too narrow, by a few tenths of an eV or, in the widest, by over 2 eV, so levels may lie further from one edge or both than is given, and one just inside the true gap may be missed. The edges' error also passes into the formation energies of charged states, and of those with a shallow or localised carrier."]}, "run_times": {"this_property": ["Our DFT code, r²SCAN single point (2 atoms, 7×7×7 k-mesh): 6 s on 4 vCPUs (Intel Xeon).", "Our DFT code, HSE06 single point with band energies (2 atoms, 5×5×5 k-mesh, bands at 2 k-points): 7 s on 16 vCPUs (Intel Xeon).", "Our DFT code, r²SCAN single point with band energies (2 atoms, 8×8×8 k-mesh, bands at 4 k-points): 5 s on 4 vCPUs (Intel Xeon).", "Our DFT code, r²SCAN DFPT Γ-point phonons, permittivity and Born charges with their ground state (2 atoms, 7×7×7 k-mesh, 7×7×7 k-mesh for the density and further k-points of its own for the field's response): 4 s on 4 vCPUs (AMD EPYC).", "pydefect, finite-size charge corrections, 9 runs: 1 to 3 s each on 4 vCPUs (AMD EPYC), summing to 20 s.", "Its runs, timed or not, include those on the perfect crystal, and any on an element, but not those behind its hull of competing phases."]}}